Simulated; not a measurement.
{"material": "amorphous SiO₂/largely crystalline HfO₂ with an oxide layer of 75% Th and 25% Mo", "family": "dipole layers between amorphous silica and largely crystalline hafnia", "design": {"dopant": "Mo", "codopant": "Th", "share": 75}, "added_cations_1e14_per_cm2": {"Mo": 1.81, "Th": 5.44}, "method": "Learned potentials made this structure. NEP89 quenched the two films, and PET-MAD relaxed them, and then, with every mass set to 25 u, melted the middle of the stack at 5000 K, held it at 3200 K for 4.5 ps, cooled it to 1400 K in 9 ps and then to 100 K, and relaxed it. r²SCAN at 500 eV (PAW, Γ point, dipole correction) then relaxed it for up to 12 steps, towards 0.12 eV/Å. Atoms tagged 0 stayed where the potentials put them, and those tagged 2 moved as one body. The undoped stacks' and crystalline oxides' values were calculated beforehand in the DFT code, with the same PAW files. A threshold shift is the vacuum step of a blank, which is the same stack with a layer of HfO₂, less this stack's.", "check_against_measurements": "This method missed its check: for six elements, differences between mean shifts were 0.32 V off, where 0.25 was allowed and predicting no change gives 0.44. That supports a large change's direction, and not its size. The other quantities are unchecked. No measured shift was compared for Mo. No measured shift was compared for Th.", "limits": "There is no silicon channel, gate metal or fixed charge, and the layer was put at the interface by hand. The potentials have no explicit long-range electrostatics. PET-MAD's energies favour large dipoles more than r²SCAN's do, so it probably exaggerates differences between layers. The slab's free faces can set its gap. The melt's height is fixed by an assumed volume for each oxide, which the added thickness mostly repeats.", "note": "This is one small glass. Its step scatters from glass to glass by 0.6 to 1.2 V, depending on the layer, so only the mean of many is a prediction. A state's shares are as the DFT code divides it among the atoms, and another division would give other shares.", "zero_of_the_shifts": "The blank only adds HfO₂ to HfO₂, which should shift nothing, yet its vacuum step lies 0.26 ± 0.05 V from that of the stack with no layer, for an unknown cause. So the zero of these shifts is unsure by about that much, and those from the blank were mostly more negative than the measured ones.", "threshold_shift_of_all_cells_V": {"mean": -0.302, "standard_error": 0.068, "cells": 125, "mean_from_the_stack_with_no_layer": -0.033}, "r2SCAN": {"vacuum_step_hafnia_less_silica_eV": -1.944, "slab_gap_eV": 2.809, "highest_filled_state_shares": {"Si": 0.0, "O": 0.95, "Hf": 0.02, "Mo": 0.01, "Th": 0.01}, "lowest_empty_state_shares": {"Si": 0.0, "O": 0.37, "Hf": 0.04, "Mo": 0.56, "Th": 0.03}, "threshold_shift_V": 1.323, "largest_force_left_eV_per_angstrom": 0.056, "dopants": {"Mo": {"effective_coordination_number": 4.14, "oxygen_bond_angstrom": 1.796, "share_of_its_oxygens_on_Si": 0.11, "share_of_its_oxygens_on_Hf": 0.56}, "Th": {"effective_coordination_number": 5.66, "oxygen_bond_angstrom": 2.351, "share_of_its_oxygens_on_Si": 0.5, "share_of_its_oxygens_on_Hf": 0.47}}, "Si_O_Si_bridges": 40, "oxygens_on_one_Si": 16, "O_O_bonds": 0}, "structure_from_the_learned_potentials": {"cell_angstrom": [10.5, 10.5, 30.0], "elements": "Si O O Si Si O O O O Si O O O Si O Si O Si O O O O Si O Si Si Si Si O O Si O O O Si Si Si Si O O O O Si O O O Si O O O O O O O O Si O O O O O O O O O Si O Si O Si O Si O O O Hf O O Hf O Hf Hf Hf O O Hf Hf O Hf O O O Hf O Hf O O O O O Hf Hf O O Hf O Hf O O O O O O Hf Hf O O Hf O O O O O Hf O Hf O O O Hf O Hf O O O Hf Hf O O Hf O O O O O Mo O O O O O Th O Th O O O O Th O O Th O Th Th O O Mo O O", "tags": "01111010111010101101110001110011001101001000010100111111110111100010000121221121212121122221121111212221221111211112212212112222221221121211212111111111111111111111111111", "positions_angstrom": [[6.169, 8.598, 8.442], [2.2, 7.333, 11.256], [10.016, 3.254, 9.514], [1.222, 9.233, 15.934], [7.862, 5.588, 14.087], [3.147, 6.063, 6.683], [3.262, 7.073, 13.625], [7.966, 6.501, 5.94], [5.408, 8.218, 9.776], [6.708, 9.746, 15.37], [9.311, 2.115, 14.312], [3.481, 0.656, 8.103], [9.102, 4.567, 14.525], [1.668, 5.991, 7.373], [5.109, 7.209, 11.951], [1.436, 3.488, 6.074], [9.743, 3.531, 12.15], [3.52, 7.769, 12.191], [7.749, 8.847, 8.633], [3.189, 2.43, 11.883], [4.93, 1.292, 10.167], [7.716, 7.362, 10.693], [9.06, 3.06, 6.42], [9.16, 4.525, 7.064], [2.323, 1.757, 8.29], [9.578, 4.258, 10.681], [6.797, 3.761, 11.659], [0.99, 6.906, 10.231], [2.502, 4.258, 5.061], [5.231, 5.897, 5.283], [8.746, 7.785, 9.452], [7.945, 8.678, 15.552], [0.892, 1.212, 8.812], [1.892, 6.64, 8.853], [6.265, 8.056, 11.152], [2.039, 2.099, 13.087], [6.396, 6.218, 6.427], [10.051, 3.451, 13.753], [6.425, 4.864, 7.364], [9.197, 1.808, 7.453], [5.565, 2.265, 14.737], [5.918, 7.503, 7.282], [6.14, 3.351, 6.787], [2.119, 2.193, 6.738], [5.834, 2.175, 7.857], [3.058, 2.889, 9.298], [3.899, 4.96, 5.71], [9.416, 9.35, 13.295], [10.445, 3.09, 5.479], [4.702, 3.563, 6.038], [7.934, 4.356, 10.61], [3.705, 9.387, 12.258], [0.082, 5.562, 10.652], [1.04, 0.202, 15.244], [1.193, 3.366, 13.814], [4.092, 2.698, 10.557], [5.271, 3.782, 10.949], [9.112, 0.854, 10.062], [7.493, 2.953, 5.904], [6.977, 4.814, 12.949], [5.342, 9.191, 14.662], [10.266, 8.049, 10.091], [3.199, 1.661, 14.188], [9.209, 6.753, 8.271], [0.376, 6.528, 6.452], [5.028, 0.92, 8.521], [7.228, 0.381, 14.291], [9.854, 1.72, 8.935], [5.696, 10.062, 8.021], [9.309, 6.097, 6.822], [1.32, 4.409, 7.434], [9.164, 8.324, 14.482], [7.311, 10.052, 23.122], [10.454, 8.305, 15.487], [2.057, 2.316, 24.887], [5.561, 3.687, 23.412], [5.316, 5.518, 17.565], [9.219, 0.888, 20.752], [3.813, 6.271, 24.515], [5.338, 2.874, 17.164], [2.061, 3.686, 23.414], [7.245, 1.754, 20.875], [9.06, 8.938, 23.414], [3.732, 0.478, 19.119], [5.563, 5.126, 24.938], [8.838, 4.439, 19.371], [0.247, 7.39, 20.906], [7.309, 7.526, 22.93], [0.313, 6.273, 24.515], [0.308, 7.525, 22.93], [9.06, 7.567, 24.888], [5.599, 8.138, 20.935], [2.041, 9.941, 19.524], [5.562, 10.376, 24.937], [2.359, 4.544, 19.692], [2.083, 8.685, 21.306], [9.029, 3.396, 21.218], [0.916, 5.873, 15.428], [2.058, 7.566, 24.89], [2.021, 0.843, 21.046], [2.06, 8.937, 23.416], [7.312, 6.272, 24.514], [3.805, 7.525, 22.931], [0.665, 1.116, 18.963], [0.311, 1.023, 24.512], [0.311, 10.05, 23.124], [0.332, 2.16, 20.768], [0.341, 3.799, 19.364], [0.364, 8.619, 19.41], [3.749, 3.126, 19.276], [0.307, 2.274, 22.928], [2.142, 5.3, 17.78], [1.84, 6.181, 20.73], [7.045, 6.369, 17.374], [7.499, 7.293, 20.731], [9.061, 10.376, 24.938], [3.804, 2.274, 22.928], [5.534, 4.13, 19.054], [0.312, 4.802, 23.125], [2.061, 10.375, 24.938], [2.073, 3.39, 21.321], [5.558, 2.317, 24.883], [4.206, 5.534, 20.038], [3.671, 7.307, 20.791], [2.064, 5.124, 24.939], [3.811, 1.023, 24.513], [9.058, 2.317, 24.884], [3.811, 4.801, 23.124], [5.558, 7.567, 24.886], [9.061, 3.688, 23.412], [6.493, 0.14, 16.73], [7.312, 1.024, 24.511], [3.81, 10.05, 23.124], [8.977, 8.608, 21.261], [0.878, 1.188, 12.469], [5.56, 8.938, 23.413], [3.886, 1.794, 20.846], [7.306, 2.277, 22.927], [7.042, 5.628, 19.53], [0.768, 1.376, 16.832], [9.062, 5.126, 24.938], [9.249, 6.078, 20.618], [7.312, 4.803, 23.122], [5.578, 3.295, 21.176], [1.099, 9.843, 17.476], [0.581, 5.123, 16.892], [6.604, 9.494, 11.843], [6.87, 5.96, 15.324], [2.602, 8.415, 15.963], [9.764, 5.93, 17.853], [3.452, 8.389, 19.144], [5.182, 0.413, 12.907], [7.884, 4.344, 17.344], [7.57, 2.33, 16.099], [5.707, 7.975, 17.03], [7.016, 2.216, 12.137], [5.51, 0.679, 21.109], [7.614, 8.081, 18.851], [9.092, 0.738, 12.317], [3.768, 4.42, 15.408], [2.711, 2.116, 16.738], [9.183, 10.032, 18.858], [0.218, 3.392, 16.545], [5.487, 9.586, 18.714], [4.233, 7.061, 15.512], [7.217, 0.339, 19.318], [8.696, 6.938, 13.746], [4.104, 2.774, 15.77], [9.208, 1.118, 17.067], [7.307, 2.974, 19.275]]}, "structure_after_r2SCAN": {"cell_angstrom": [10.5, 10.5, 30.0], "elements": "Si O O Si Si O O O O Si O O O Si O Si O Si O O O O Si O Si Si Si Si O O Si O O O Si Si Si Si O O O O Si O O O Si O O O O O O O O Si O O O O O O O O O Si O Si O Si O Si O O O Hf O O Hf O Hf Hf Hf O O Hf Hf O Hf O O O Hf O Hf O O O O O Hf Hf O O Hf O Hf O O O O O O Hf Hf O O Hf O O O O O Hf O Hf O O O Hf O Hf O O O Hf Hf O O Hf O O O O O Mo O O O O O Th O Th O O O O Th O O Th O Th Th O O Mo O O", "tags": "01111010111010101101110001110011001101001000010100111111110111100010000121221121212121122221121111212221221111211112212212112222221221121211212111111111111111111111111111", "positions_angstrom": [[6.169, 8.598, 8.442], [2.147, 7.24, 11.231], [10.026, 3.242, 9.496], [1.3, 8.791, 15.73], [7.872, 5.255, 14.049], [3.147, 6.063, 6.683], [3.235, 6.721, 13.482], [7.966, 6.501, 5.94], [5.38, 8.17, 9.744], [6.773, 9.312, 15.216], [9.262, 1.794, 14.131], [3.481, 0.656, 8.103], [9.056, 4.214, 14.544], [1.668, 5.991, 7.373], [5.101, 7.027, 11.865], [1.436, 3.488, 6.074], [9.762, 3.456, 12.117], [3.501, 7.558, 12.134], [7.749, 8.847, 8.633], [3.136, 2.308, 11.857], [4.906, 1.224, 10.166], [7.688, 7.225, 10.614], [9.06, 3.06, 6.42], [9.16, 4.525, 7.064], [2.323, 1.757, 8.29], [9.556, 4.208, 10.675], [6.794, 3.554, 11.615], [0.94, 6.869, 10.205], [2.502, 4.258, 5.061], [5.231, 5.897, 5.283], [8.728, 7.759, 9.436], [8.087, 8.34, 15.425], [0.892, 1.212, 8.812], [1.892, 6.64, 8.853], [6.246, 7.901, 11.092], [1.98, 1.837, 12.987], [6.396, 6.218, 6.427], [10.02, 3.163, 13.692], [6.425, 4.864, 7.364], [9.197, 1.808, 7.453], [5.498, 1.853, 14.605], [5.918, 7.503, 7.282], [6.14, 3.351, 6.787], [2.119, 2.193, 6.738], [5.834, 2.175, 7.857], [3.062, 2.881, 9.298], [3.899, 4.96, 5.71], [9.411, 8.994, 13.101], [10.445, 3.09, 5.479], [4.702, 3.563, 6.038], [7.907, 4.231, 10.598], [3.684, 9.17, 12.262], [0.017, 5.538, 10.618], [1.111, -0.203, 15.123], [1.155, 3.049, 13.791], [4.062, 2.62, 10.564], [5.254, 3.665, 10.972], [9.083, 0.806, 9.995], [7.493, 2.953, 5.904], [6.929, 4.534, 12.947], [5.456, 8.707, 14.496], [10.236, 8.039, 10.089], [3.138, 1.312, 14.064], [9.209, 6.753, 8.271], [0.376, 6.528, 6.452], [5.028, 0.92, 8.521], [7.248, 0.033, 14.21], [9.854, 1.72, 8.935], [5.696, 10.062, 8.021], [9.309, 6.097, 6.822], [1.32, 4.409, 7.434], [9.237, 7.953, 14.279], [7.138, 9.226, 22.96], [10.594, 7.854, 15.168], [1.885, 1.491, 24.725], [5.389, 2.862, 23.25], [5.217, 4.955, 17.469], [9.082, 0.166, 20.506], [3.64, 5.446, 24.353], [5.212, 2.339, 17.017], [1.888, 2.861, 23.252], [7.088, 1.028, 20.683], [8.888, 8.113, 23.253], [3.518, -0.157, 18.879], [5.391, 4.301, 24.776], [8.673, 3.753, 19.266], [0.088, 6.724, 20.723], [7.137, 6.701, 22.768], [0.14, 5.448, 24.353], [0.136, 6.7, 22.768], [8.888, 6.742, 24.726], [5.437, 7.439, 20.847], [1.877, 9.248, 19.344], [5.39, 9.551, 24.776], [2.181, 3.85, 19.552], [1.898, 7.947, 21.146], [8.843, 2.646, 21.076], [0.806, 5.416, 15.363], [1.886, 6.741, 24.728], [1.857, 0.104, 20.886], [1.888, 8.112, 23.254], [7.14, 5.447, 24.352], [3.633, 6.7, 22.769], [0.55, 0.471, 18.796], [0.139, 0.198, 24.35], [0.138, 9.225, 22.962], [0.161, 1.427, 20.601], [0.159, 3.108, 19.23], [0.172, 7.992, 19.228], [3.595, 2.469, 19.108], [0.135, 1.449, 22.766], [1.917, 4.735, 17.72], [1.67, 5.481, 20.576], [6.965, 5.792, 17.34], [7.346, 6.603, 20.604], [8.888, 9.551, 24.776], [3.632, 1.449, 22.767], [5.375, 3.496, 18.88], [0.14, 3.977, 22.963], [1.889, 9.55, 24.777], [1.919, 2.641, 21.156], [5.386, 1.492, 24.722], [4.032, 4.84, 19.895], [3.513, 6.605, 20.629], [1.891, 4.299, 24.778], [3.639, 0.198, 24.351], [8.886, 1.492, 24.722], [3.639, 3.976, 22.963], [5.386, 6.742, 24.724], [8.889, 2.863, 23.25], [6.484, -0.391, 16.615], [7.139, 0.199, 24.349], [3.638, 9.225, 22.963], [8.836, 7.868, 21.154], [0.837, 0.942, 12.331], [5.388, 8.113, 23.252], [3.702, 1.104, 20.648], [7.134, 1.452, 22.766], [6.879, 4.942, 19.474], [0.699, 0.88, 16.734], [8.89, 4.301, 24.776], [9.11, 5.378, 20.472], [7.14, 3.978, 22.96], [5.401, 2.539, 21.048], [0.993, 9.263, 17.287], [0.394, 4.608, 16.775], [6.626, 9.333, 11.773], [6.897, 5.634, 15.286], [2.728, 8.077, 15.823], [9.523, 5.378, 17.709], [3.327, 7.741, 19.014], [5.166, 0.184, 12.838], [7.715, 3.747, 17.263], [7.494, 1.83, 15.943], [5.652, 7.428, 16.936], [7.025, 2.001, 12.042], [5.309, -0.051, 20.826], [7.498, 7.417, 18.736], [9.05, 0.44, 12.201], [3.727, 4.031, 15.261], [2.574, 1.784, 16.586], [9.031, 9.393, 18.513], [0.049, 2.871, 16.412], [5.303, 8.999, 18.563], [4.293, 6.606, 15.321], [7.1, -0.386, 19.176], [8.709, 6.562, 13.608], [3.987, 2.369, 15.618], [9.15, 0.565, 16.88], [7.13, 2.294, 19.128]]}, "run_times": ["melt and quench of 2 cells with the learned potential PET-MAD, 64 runs (170 atoms): 2,316 to 6,025 s each on 4 vCPUs (AMD EPYC, Intel Xeon).", "r²SCAN relaxation, 127 runs (170 atoms): 137 to 1,621 s each on 16 vCPUs (AMD EPYC, Intel Xeon).", "HSE06 single point, 4 runs (170 atoms): 528 to 2,302 s each on 16 vCPUs (AMD EPYC, Intel Xeon)."]}